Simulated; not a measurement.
{"series": "On α-AlF₃(01-12) with one added AlF₃ unit, HL hands one L to one Al atom, and leaves with one of the surface's halogen atoms", "what_changes": "the ligand L", "about": "These values are gathered from the members' own records, and the series may have further members that aren't given here. A pair of members is compared in the methods that have both. The methods disagree on it if two put it in opposite orders, each by more than any stated margin, and it's otherwise too close to tell if one is within that margin. Signs are counted likewise. A percentage is null where the mean size is within the margin. Agreement between methods doesn't show that they're right.", "quantities": [{"quantity": "the barrier from the lowest earlier minimum on the surface to the saddle, in eV", "methods_and_checks": ["A model of a step in thermal atomic layer etching. Materials and reagents are varied systematically, so this pair needn't be a known or workable etch. A star marks what is bound to the surface. Each gas is the one written molecule, though some would condense or form dimers, as those of Al and Ga do strongly. Plane-wave PAW DFT on slabs in the DFT code, with no zero-point terms. A learned potential proposed the structures, r²SCAN+rVV10 converged them, and any other method is a single point on those. This sort missed our check against the temperatures at which chlorosilanes begin to exchange Cl for F on fluoride powders, which tests only an order. Over 14 cases, the path's highest point over the free reagent in r²SCAN+rVV10 put 16 of 22 like pairs (73%) in the measured order, where the mark was 75% and chance gives 50%. No other reagent or sort of surface was tested. Si(CH₃)₄, which doesn't react, lay above SiCl₄ on 5 of the 5 fluorides that have both values, where the mark was 5 of 6. No single step's measured barrier was found. RPBE has no dispersion term, so can put a state that dispersion binds, as it does a large adsorbed molecule, far too high. The methods' agreement is therefore also counted without it. A search with twice the effort and another seed led DFT to a highest saddle or a product over 0.1 eV lower in 8 of 28 repeated cases (by up to 1.19 eV), and to another sort of outcome in 3. On bare oxides alone, it found a lower one in 4 of 7. "], "members": [{"member": "Br", "note": "F* + HBr → Br* + HF. H goes to a terminal F of the same Al atom. Its own record lists a doubt. It counts from the gas bound at another site.", "r²SCAN+rVV10": 1.58, "HSE06-D3(BJ)": 1.54, "rev-vdW-DF2": 1.45, "RPBE": 1.13, "ωB97M-V": 1.56}, {"member": "Cl", "note": "F* + HCl → Cl* + HF. H goes to a terminal F of the same Al atom. No path was converged up to one of its minima, so a higher saddle may lie there. Its own record lists a doubt. It counts from the gas bound at another site.", "r²SCAN+rVV10": 1.62, "HSE06-D3(BJ)": 1.57, "rev-vdW-DF2": 1.49, "RPBE": 1.19, "ωB97M-V": 1.6}, {"member": "HCOO", "note": "F* + HCOOH → HCOO* + HF. H goes to a terminal F of the same Al atom. In r²SCAN+rVV10 this path's own products lie 0.5 eV above the saddle. No path was converged up to one of its minima, so a higher saddle may lie there. In r²SCAN+rVV10 another proposed path, which wasn't followed, has a saddle 0.6 eV lower. Its path ends far above the lowest product."}, {"member": "I", "note": "F* + HI → I* + HF. H goes to a terminal F of the same Al atom. Its own record lists a doubt. It counts from the gas bound at another site.", "r²SCAN+rVV10": 1.55, "HSE06-D3(BJ)": 1.53, "rev-vdW-DF2": 1.45, "RPBE": 1.12, "ωB97M-V": 1.66}, {"member": "acac", "note": "F* + Hacac → acac* + HF. acac is acetylacetonate. H goes to a bridging F of the same Al atom. No path was converged up to one of its minima, so a higher saddle may lie there. In r²SCAN+rVV10 another proposed path, which the kept run didn't follow, has a saddle 0.7 eV lower. Its own record lists a doubt. It counts from the gas bound at another site. Its saddle is very loose, or another motion's.", "r²SCAN+rVV10": 1.88, "HSE06-D3(BJ)": 1.81, "rev-vdW-DF2": 1.63, "RPBE": 1.41, "ωB97M-V": 1.79}, {"member": "hfac", "note": "F* + Hhfac → hfac* + HF. hfac is hexafluoroacetylacetonate. H goes to a terminal F of the same Al atom. In r²SCAN+rVV10 this path's own products lie 0.3 eV above the saddle. No path was converged up to one of its minima, so a higher saddle may lie there. Its path ends far above the lowest product."}], "agreement": {"margin": 0.03, "all methods but RPBE": {"on_each_member's_sign": {"agree": 4, "disagree": 0}, "on_each_pair's_order": {"agree": 3, "disagree": 1, "too_close_to_tell": 2}}, "all methods": {"on_each_member's_sign": {"agree": 4, "disagree": 0}, "on_each_pair's_order": {"agree": 3, "disagree": 1, "too_close_to_tell": 2}}, "HSE06-D3(BJ) against r²SCAN+rVV10": {"on_each_member's_sign": {"agree": 4, "disagree": 0}, "on_each_pair's_order": {"agree": 4, "disagree": 0, "too_close_to_tell": 2}, "mean_difference": -0.045, "mean_absolute_difference_as_percent_of_the_mean_size": 2.7, "mean_absolute_difference_in_changes_between_members_as_percent_of_their_mean_size": 15.5}, "rev-vdW-DF2 against r²SCAN+rVV10": {"on_each_member's_sign": {"agree": 4, "disagree": 0}, "on_each_pair's_order": {"agree": 5, "disagree": 0, "too_close_to_tell": 1}, "mean_difference": -0.153, "mean_absolute_difference_as_percent_of_the_mean_size": 9.2, "mean_absolute_difference_in_changes_between_members_as_percent_of_their_mean_size": 43.7}, "ωB97M-V against r²SCAN+rVV10": {"on_each_member's_sign": {"agree": 4, "disagree": 0}, "on_each_pair's_order": {"agree": 4, "disagree": 1, "too_close_to_tell": 1}, "mean_difference": -0.005, "mean_absolute_difference_as_percent_of_the_mean_size": 3.6, "mean_absolute_difference_in_changes_between_members_as_percent_of_their_mean_size": 58.3}, "RPBE against r²SCAN+rVV10": {"on_each_member's_sign": {"agree": 4, "disagree": 0}, "on_each_pair's_order": {"agree": 5, "disagree": 0, "too_close_to_tell": 1}, "mean_difference": -0.445, "mean_absolute_difference_as_percent_of_the_mean_size": 26.8, "mean_absolute_difference_in_changes_between_members_as_percent_of_their_mean_size": 13.6}}}, {"quantity": "the largest rise on the whole way from the reactants to the products, any desorption included, in eV", "methods_and_checks": ["A model of a step in thermal atomic layer etching. Materials and reagents are varied systematically, so this pair needn't be a known or workable etch. A star marks what is bound to the surface. Each gas is the one written molecule, though some would condense or form dimers, as those of Al and Ga do strongly. Plane-wave PAW DFT on slabs in the DFT code, with no zero-point terms. A learned potential proposed the structures, r²SCAN+rVV10 converged them, and any other method is a single point on those. This sort missed our check against the temperatures at which chlorosilanes begin to exchange Cl for F on fluoride powders, which tests only an order. Over 14 cases, the path's highest point over the free reagent in r²SCAN+rVV10 put 16 of 22 like pairs (73%) in the measured order, where the mark was 75% and chance gives 50%. No other reagent or sort of surface was tested. Si(CH₃)₄, which doesn't react, lay above SiCl₄ on 5 of the 5 fluorides that have both values, where the mark was 5 of 6. No single step's measured barrier was found. RPBE has no dispersion term, so can put a state that dispersion binds, as it does a large adsorbed molecule, far too high. The methods' agreement is therefore also counted without it. A search with twice the effort and another seed led DFT to a highest saddle or a product over 0.1 eV lower in 8 of 28 repeated cases (by up to 1.19 eV), and to another sort of outcome in 3. On bare oxides alone, it found a lower one in 4 of 7. "], "members": [{"member": "Br", "note": "F* + HBr → Br* + HF. H goes to a terminal F of the same Al atom. Its own record lists a doubt. It counts from the gas bound at another site.", "r²SCAN+rVV10": 1.58, "HSE06-D3(BJ)": 1.54, "rev-vdW-DF2": 1.45, "RPBE": 1.13, "ωB97M-V": 1.56}, {"member": "Cl", "note": "F* + HCl → Cl* + HF. H goes to a terminal F of the same Al atom. No path was converged up to one of its minima, so a higher saddle may lie there. Its own record lists a doubt. It counts from the gas bound at another site.", "r²SCAN+rVV10": 1.62, "HSE06-D3(BJ)": 1.57, "rev-vdW-DF2": 1.49, "RPBE": 1.19, "ωB97M-V": 1.6}, {"member": "HCOO", "note": "F* + HCOOH → HCOO* + HF. H goes to a terminal F of the same Al atom. In r²SCAN+rVV10 this path's own products lie 0.5 eV above the saddle. No path was converged up to one of its minima, so a higher saddle may lie there. In r²SCAN+rVV10 another proposed path, which wasn't followed, has a saddle 0.6 eV lower. Its path ends far above the lowest product."}, {"member": "I", "note": "F* + HI → I* + HF. H goes to a terminal F of the same Al atom. Its own record lists a doubt. It counts from the gas bound at another site.", "r²SCAN+rVV10": 1.55, "HSE06-D3(BJ)": 1.53, "rev-vdW-DF2": 1.45, "RPBE": 1.12, "ωB97M-V": 1.66}, {"member": "acac", "note": "F* + Hacac → acac* + HF. acac is acetylacetonate. H goes to a bridging F of the same Al atom. No path was converged up to one of its minima, so a higher saddle may lie there. In r²SCAN+rVV10 another proposed path, which the kept run didn't follow, has a saddle 0.7 eV lower. Its own record lists a doubt. It counts from the gas bound at another site. Its saddle is very loose, or another motion's.", "r²SCAN+rVV10": 1.88, "HSE06-D3(BJ)": 1.81, "rev-vdW-DF2": 1.63, "RPBE": 1.41, "ωB97M-V": 1.79}, {"member": "hfac", "note": "F* + Hhfac → hfac* + HF. hfac is hexafluoroacetylacetonate. H goes to a terminal F of the same Al atom. In r²SCAN+rVV10 this path's own products lie 0.3 eV above the saddle. No path was converged up to one of its minima, so a higher saddle may lie there. Its path ends far above the lowest product."}], "agreement": {"margin": 0.03, "all methods but RPBE": {"on_each_member's_sign": {"agree": 4, "disagree": 0}, "on_each_pair's_order": {"agree": 3, "disagree": 1, "too_close_to_tell": 2}}, "all methods": {"on_each_member's_sign": {"agree": 4, "disagree": 0}, "on_each_pair's_order": {"agree": 3, "disagree": 1, "too_close_to_tell": 2}}, "HSE06-D3(BJ) against r²SCAN+rVV10": {"on_each_member's_sign": {"agree": 4, "disagree": 0}, "on_each_pair's_order": {"agree": 4, "disagree": 0, "too_close_to_tell": 2}, "mean_difference": -0.045, "mean_absolute_difference_as_percent_of_the_mean_size": 2.7, "mean_absolute_difference_in_changes_between_members_as_percent_of_their_mean_size": 15.5}, "rev-vdW-DF2 against r²SCAN+rVV10": {"on_each_member's_sign": {"agree": 4, "disagree": 0}, "on_each_pair's_order": {"agree": 5, "disagree": 0, "too_close_to_tell": 1}, "mean_difference": -0.153, "mean_absolute_difference_as_percent_of_the_mean_size": 9.2, "mean_absolute_difference_in_changes_between_members_as_percent_of_their_mean_size": 43.7}, "ωB97M-V against r²SCAN+rVV10": {"on_each_member's_sign": {"agree": 4, "disagree": 0}, "on_each_pair's_order": {"agree": 4, "disagree": 1, "too_close_to_tell": 1}, "mean_difference": -0.005, "mean_absolute_difference_as_percent_of_the_mean_size": 3.6, "mean_absolute_difference_in_changes_between_members_as_percent_of_their_mean_size": 58.3}, "RPBE against r²SCAN+rVV10": {"on_each_member's_sign": {"agree": 4, "disagree": 0}, "on_each_pair's_order": {"agree": 5, "disagree": 0, "too_close_to_tell": 1}, "mean_difference": -0.445, "mean_absolute_difference_as_percent_of_the_mean_size": 26.8, "mean_absolute_difference_in_changes_between_members_as_percent_of_their_mean_size": 13.6}}}, {"quantity": "the saddle's energy from the gas, in eV", "methods_and_checks": ["A model of a step in thermal atomic layer etching. Materials and reagents are varied systematically, so this pair needn't be a known or workable etch. A star marks what is bound to the surface. Each gas is the one written molecule, though some would condense or form dimers, as those of Al and Ga do strongly. Plane-wave PAW DFT on slabs in the DFT code, with no zero-point terms. A learned potential proposed the structures, r²SCAN+rVV10 converged them, and any other method is a single point on those. This sort missed our check against the temperatures at which chlorosilanes begin to exchange Cl for F on fluoride powders, which tests only an order. Over 14 cases, the path's highest point over the free reagent in r²SCAN+rVV10 put 16 of 22 like pairs (73%) in the measured order, where the mark was 75% and chance gives 50%. No other reagent or sort of surface was tested. Si(CH₃)₄, which doesn't react, lay above SiCl₄ on 5 of the 5 fluorides that have both values, where the mark was 5 of 6. No single step's measured barrier was found. RPBE has no dispersion term, so can put a state that dispersion binds, as it does a large adsorbed molecule, far too high. The methods' agreement is therefore also counted without it. A search with twice the effort and another seed led DFT to a highest saddle or a product over 0.1 eV lower in 8 of 28 repeated cases (by up to 1.19 eV), and to another sort of outcome in 3. On bare oxides alone, it found a lower one in 4 of 7. "], "members": [{"member": "Br", "note": "F* + HBr → Br* + HF. H goes to a terminal F of the same Al atom. Its own record lists a doubt.", "r²SCAN+rVV10": 0.57, "HSE06-D3(BJ)": 0.61, "rev-vdW-DF2": 0.62, "RPBE": 0.88, "ωB97M-V": 0.72}, {"member": "Cl", "note": "F* + HCl → Cl* + HF. H goes to a terminal F of the same Al atom. No path was converged up to one of its minima, so a higher saddle may lie there. Its own record lists a doubt.", "r²SCAN+rVV10": 0.54, "HSE06-D3(BJ)": 0.61, "rev-vdW-DF2": 0.58, "RPBE": 0.85, "ωB97M-V": 0.69}, {"member": "HCOO", "note": "F* + HCOOH → HCOO* + HF. H goes to a terminal F of the same Al atom. In r²SCAN+rVV10 this path's own products lie 0.5 eV above the saddle. No path was converged up to one of its minima, so a higher saddle may lie there. In r²SCAN+rVV10 another proposed path, which wasn't followed, has a saddle 0.6 eV lower. Its path ends far above the lowest product."}, {"member": "I", "note": "F* + HI → I* + HF. H goes to a terminal F of the same Al atom. Its own record lists a doubt.", "r²SCAN+rVV10": 0.71, "HSE06-D3(BJ)": 0.71, "rev-vdW-DF2": 0.75, "RPBE": 1.01, "ωB97M-V": 0.86}, {"member": "acac", "note": "F* + Hacac → acac* + HF. acac is acetylacetonate. H goes to a bridging F of the same Al atom. No path was converged up to one of its minima, so a higher saddle may lie there. In r²SCAN+rVV10 another proposed path, which the kept run didn't follow, has a saddle 0.7 eV lower. Its own record lists a doubt. Its saddle is very loose, or another motion's.", "r²SCAN+rVV10": -0.45, "HSE06-D3(BJ)": -0.35, "rev-vdW-DF2": -0.38, "RPBE": 0.5, "ωB97M-V": -0.5}, {"member": "hfac", "note": "F* + Hhfac → hfac* + HF. hfac is hexafluoroacetylacetonate. H goes to a terminal F of the same Al atom. In r²SCAN+rVV10 this path's own products lie 0.3 eV above the saddle. No path was converged up to one of its minima, so a higher saddle may lie there. Its path ends far above the lowest product."}], "agreement": {"margin": 0.03, "all methods but RPBE": {"on_each_member's_sign": {"agree": 4, "disagree": 0}, "on_each_pair's_order": {"agree": 5, "disagree": 0, "too_close_to_tell": 1}}, "all methods": {"on_each_member's_sign": {"agree": 3, "disagree": 1}, "on_each_pair's_order": {"agree": 5, "disagree": 0, "too_close_to_tell": 1}}, "HSE06-D3(BJ) against r²SCAN+rVV10": {"on_each_member's_sign": {"agree": 4, "disagree": 0}, "on_each_pair's_order": {"agree": 5, "disagree": 0, "too_close_to_tell": 1}, "mean_difference": 0.0525, "mean_absolute_difference_as_percent_of_the_mean_size": 9.3, "mean_absolute_difference_in_changes_between_members_as_percent_of_their_mean_size": 9.4}, "rev-vdW-DF2 against r²SCAN+rVV10": {"on_each_member's_sign": {"agree": 4, "disagree": 0}, "on_each_pair's_order": {"agree": 5, "disagree": 0, "too_close_to_tell": 1}, "mean_difference": 0.05, "mean_absolute_difference_as_percent_of_the_mean_size": 8.8, "mean_absolute_difference_in_changes_between_members_as_percent_of_their_mean_size": 2.8}, "ωB97M-V against r²SCAN+rVV10": {"on_each_member's_sign": {"agree": 4, "disagree": 0}, "on_each_pair's_order": {"agree": 5, "disagree": 0, "too_close_to_tell": 1}, "mean_difference": 0.1, "mean_absolute_difference_as_percent_of_the_mean_size": 22.0, "mean_absolute_difference_in_changes_between_members_as_percent_of_their_mean_size": 17.1}, "RPBE against r²SCAN+rVV10": {"on_each_member's_sign": {"agree": 3, "disagree": 1}, "on_each_pair's_order": {"agree": 5, "disagree": 0, "too_close_to_tell": 1}, "mean_difference": 0.468, "mean_absolute_difference_as_percent_of_the_mean_size": 82.4, "mean_absolute_difference_in_changes_between_members_as_percent_of_their_mean_size": 55.6}}}, {"quantity": "the adsorption energy, in eV", "methods_and_checks": ["A model of a step in thermal atomic layer etching. Materials and reagents are varied systematically, so this pair needn't be a known or workable etch. A star marks what is bound to the surface. Each gas is the one written molecule, though some would condense or form dimers, as those of Al and Ga do strongly. Plane-wave PAW DFT on slabs in the DFT code, with no zero-point terms. A learned potential proposed the structures, r²SCAN+rVV10 converged them, and any other method is a single point on those. This sort missed our check against the temperatures at which chlorosilanes begin to exchange Cl for F on fluoride powders, which tests only an order. Over 14 cases, the path's highest point over the free reagent in r²SCAN+rVV10 put 16 of 22 like pairs (73%) in the measured order, where the mark was 75% and chance gives 50%. No other reagent or sort of surface was tested. Si(CH₃)₄, which doesn't react, lay above SiCl₄ on 5 of the 5 fluorides that have both values, where the mark was 5 of 6. No single step's measured barrier was found. RPBE has no dispersion term, so can put a state that dispersion binds, as it does a large adsorbed molecule, far too high. The methods' agreement is therefore also counted without it. A search with twice the effort and another seed led DFT to a highest saddle or a product over 0.1 eV lower in 8 of 28 repeated cases (by up to 1.19 eV), and to another sort of outcome in 3. On bare oxides alone, it found a lower one in 4 of 7. "], "members": [{"member": "Br", "note": "F* + HBr → Br* + HF. Its own record lists a doubt.", "r²SCAN+rVV10": -1.01, "HSE06-D3(BJ)": -0.93, "rev-vdW-DF2": -0.83, "RPBE": -0.25, "ωB97M-V": -0.84}, {"member": "Cl", "note": "F* + HCl → Cl* + HF. Its own record lists a doubt.", "r²SCAN+rVV10": -1.08, "HSE06-D3(BJ)": -0.96, "rev-vdW-DF2": -0.91, "RPBE": -0.35, "ωB97M-V": -0.91}, {"member": "HCOO", "note": "F* + HCOOH → HCOO* + HF. Its own record lists a doubt.", "r²SCAN+rVV10": -2.16, "HSE06-D3(BJ)": -2.01, "rev-vdW-DF2": -1.88, "RPBE": -1.15, "ωB97M-V": -2.09}, {"member": "I", "note": "F* + HI → I* + HF. Its own record lists a doubt.", "r²SCAN+rVV10": -0.84, "HSE06-D3(BJ)": -0.82, "rev-vdW-DF2": -0.7, "RPBE": -0.11, "ωB97M-V": -0.8}, {"member": "acac", "note": "F* + Hacac → acac* + HF. acac is acetylacetonate. Its own record lists a doubt.", "r²SCAN+rVV10": -2.33, "HSE06-D3(BJ)": -2.15, "rev-vdW-DF2": -2.0, "RPBE": -0.91, "ωB97M-V": -2.29}, {"member": "hfac", "note": "F* + Hhfac → hfac* + HF. hfac is hexafluoroacetylacetonate. Its own record lists a doubt.", "r²SCAN+rVV10": -1.88, "HSE06-D3(BJ)": -1.59, "rev-vdW-DF2": -1.5, "RPBE": -0.26, "ωB97M-V": -1.78}], "agreement": {"margin": 0.03, "all methods but RPBE": {"on_each_member's_sign": {"agree": 6, "disagree": 0}, "on_each_pair's_order": {"agree": 14, "disagree": 0, "too_close_to_tell": 1}}, "all methods": {"on_each_member's_sign": {"agree": 6, "disagree": 0}, "on_each_pair's_order": {"agree": 11, "disagree": 2, "too_close_to_tell": 2}}, "HSE06-D3(BJ) against r²SCAN+rVV10": {"on_each_member's_sign": {"agree": 6, "disagree": 0}, "on_each_pair's_order": {"agree": 14, "disagree": 0, "too_close_to_tell": 1}, "mean_difference": 0.14, "mean_absolute_difference_as_percent_of_the_mean_size": 9.0, "mean_absolute_difference_in_changes_between_members_as_percent_of_their_mean_size": 14.4}, "rev-vdW-DF2 against r²SCAN+rVV10": {"on_each_member's_sign": {"agree": 6, "disagree": 0}, "on_each_pair's_order": {"agree": 15, "disagree": 0}, "mean_difference": 0.247, "mean_absolute_difference_as_percent_of_the_mean_size": 15.9, "mean_absolute_difference_in_changes_between_members_as_percent_of_their_mean_size": 15.2}, "ωB97M-V against r²SCAN+rVV10": {"on_each_member's_sign": {"agree": 6, "disagree": 0}, "on_each_pair's_order": {"agree": 15, "disagree": 0}, "mean_difference": 0.0983, "mean_absolute_difference_as_percent_of_the_mean_size": 6.3, "mean_absolute_difference_in_changes_between_members_as_percent_of_their_mean_size": 9.1}, "RPBE against r²SCAN+rVV10": {"on_each_member's_sign": {"agree": 6, "disagree": 0}, "on_each_pair's_order": {"agree": 12, "disagree": 2, "too_close_to_tell": 1}, "mean_difference": 1.05, "mean_absolute_difference_as_percent_of_the_mean_size": 67.4, "mean_absolute_difference_in_changes_between_members_as_percent_of_their_mean_size": 57.9}}}, {"quantity": "the reaction energy, in eV", "methods_and_checks": ["A model of a step in thermal atomic layer etching. Materials and reagents are varied systematically, so this pair needn't be a known or workable etch. A star marks what is bound to the surface. Each gas is the one written molecule, though some would condense or form dimers, as those of Al and Ga do strongly. Plane-wave PAW DFT on slabs in the DFT code, with no zero-point terms. A learned potential proposed the structures, r²SCAN+rVV10 converged them, and any other method is a single point on those. This sort missed our check against the temperatures at which chlorosilanes begin to exchange Cl for F on fluoride powders, which tests only an order. Over 14 cases, the path's highest point over the free reagent in r²SCAN+rVV10 put 16 of 22 like pairs (73%) in the measured order, where the mark was 75% and chance gives 50%. No other reagent or sort of surface was tested. Si(CH₃)₄, which doesn't react, lay above SiCl₄ on 5 of the 5 fluorides that have both values, where the mark was 5 of 6. No single step's measured barrier was found. RPBE has no dispersion term, so can put a state that dispersion binds, as it does a large adsorbed molecule, far too high. The methods' agreement is therefore also counted without it. A search with twice the effort and another seed led DFT to a highest saddle or a product over 0.1 eV lower in 8 of 28 repeated cases (by up to 1.19 eV), and to another sort of outcome in 3. On bare oxides alone, it found a lower one in 4 of 7. "], "members": [{"member": "Br", "note": "F* + HBr → Br* + HF. Its own record lists a doubt.", "r²SCAN+rVV10": 0.36, "HSE06-D3(BJ)": 0.23, "rev-vdW-DF2": 0.36, "RPBE": 0.34, "ωB97M-V": 0.32}, {"member": "Cl", "note": "F* + HCl → Cl* + HF. Its own record lists a doubt.", "r²SCAN+rVV10": 0.31, "HSE06-D3(BJ)": 0.22, "rev-vdW-DF2": 0.31, "RPBE": 0.3, "ωB97M-V": 0.29}, {"member": "HCOO", "note": "F* + HCOOH → HCOO* + HF. The surface after is in the lowest form that was found with the ligand on that atom, and not the path's own. In that form the metal atom has moved by 4.6 Å, and the value includes that. Its own record lists a doubt.", "r²SCAN+rVV10": -0.57, "rev-vdW-DF2": -0.57, "RPBE": -0.27, "HSE06-D3(BJ)": -0.58, "ωB97M-V": -0.63}, {"member": "I", "note": "F* + HI → I* + HF. Its own record lists a doubt.", "r²SCAN+rVV10": 0.5, "HSE06-D3(BJ)": 0.33, "rev-vdW-DF2": 0.5, "RPBE": 0.47, "ωB97M-V": 0.46}, {"member": "acac", "note": "F* + Hacac → acac* + HF. acac is acetylacetonate. The surface after is in the lowest form that was found with the ligand on that atom, and not the path's own. r²SCAN+rVV10 chose that product, and in RPBE the path's own is lower. Its own record lists a doubt.", "r²SCAN+rVV10": -0.8, "rev-vdW-DF2": -0.63, "RPBE": 0.52, "HSE06-D3(BJ)": -0.67, "ωB97M-V": -0.93}, {"member": "hfac", "note": "F* + Hhfac → hfac* + HF. hfac is hexafluoroacetylacetonate. The surface after is in the lowest form that was found with the ligand on that atom, and not the path's own. In that form the metal atom has moved by 1.6 Å, and the value includes that. Its own record lists a doubt.", "r²SCAN+rVV10": -0.66, "rev-vdW-DF2": -0.42, "RPBE": 0.69, "HSE06-D3(BJ)": -0.37, "ωB97M-V": -0.64}], "agreement": {"margin": 0.03, "all methods but RPBE": {"on_each_member's_sign": {"agree": 6, "disagree": 0}, "on_each_pair's_order": {"agree": 13, "disagree": 1, "too_close_to_tell": 1}}, "all methods": {"on_each_member's_sign": {"agree": 4, "disagree": 2}, "on_each_pair's_order": {"agree": 6, "disagree": 8, "too_close_to_tell": 1}}, "HSE06-D3(BJ) against r²SCAN+rVV10": {"on_each_member's_sign": {"agree": 6, "disagree": 0}, "on_each_pair's_order": {"agree": 13, "disagree": 1, "too_close_to_tell": 1}, "mean_difference": 0.00333, "mean_absolute_difference_as_percent_of_the_mean_size": 25.6, "mean_absolute_difference_in_changes_between_members_as_percent_of_their_mean_size": 30.3}, "rev-vdW-DF2 against r²SCAN+rVV10": {"on_each_member's_sign": {"agree": 6, "disagree": 0}, "on_each_pair's_order": {"agree": 14, "disagree": 1}, "mean_difference": 0.0683, "mean_absolute_difference_as_percent_of_the_mean_size": 12.8, "mean_absolute_difference_in_changes_between_members_as_percent_of_their_mean_size": 16.4}, "ωB97M-V against r²SCAN+rVV10": {"on_each_member's_sign": {"agree": 6, "disagree": 0}, "on_each_pair's_order": {"agree": 13, "disagree": 0, "too_close_to_tell": 2}, "mean_difference": -0.045, "mean_absolute_difference_as_percent_of_the_mean_size": 9.7, "mean_absolute_difference_in_changes_between_members_as_percent_of_their_mean_size": 8.3}, "RPBE against r²SCAN+rVV10": {"on_each_member's_sign": {"agree": 4, "disagree": 2}, "on_each_pair's_order": {"agree": 7, "disagree": 8}, "mean_difference": 0.485, "mean_absolute_difference_as_percent_of_the_mean_size": 94.7, "mean_absolute_difference_in_changes_between_members_as_percent_of_their_mean_size": 107.6}}}]}